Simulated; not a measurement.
{"formula": "MgWF6", "space_group": "R-3", "property": "effective masses", "method": {"name": "r²SCAN+U without spin–orbit coupling or phonons, as the bare bands' conductivity masses, averaged over each edge's carriers at 300 K", "program": "The DFT code and BoltzTraP2 26.3.1"}, "notes": ["A carrier's mass is the harmonic mean over directions.", "The distance to the next band is the least at one k-point, among the states within 0.1 eV of the edge.", "A density-of-states mass is that of one band with both spins which would hold as many carriers.", "Spin–orbit coupling on its heavy atoms can change the masses markedly.", "The moments are held in their order, which a real crystal may have lost at 300 K. Another order, even of nearly the same energy, can halve or double a heavy mass.", "Values are capped at 50 mₑ. A heavier mass is only rough, and the interpolation's noise can make it far too light.", "These masses can depend strongly on the U, and with the same U two codes differed by a quarter in one of our tests. Real carriers in such a crystal may hop as small polarons, which are left out.", "Coordinates of k are in the reciprocal axes of the conventional cell.", "The remaining notes are on the crystal's structure and ground state.", "The gap in r²SCAN+U may be too narrow, but a U on Mo or W can also open a gap in a crystal that is really a metal.", "The magnetic orders were compared without spin–orbit coupling, which is strong on W, and can change which is lowest.", "r²SCAN+U can choose the wrong magnetic order, or give one to a crystal that really has none."], "caution": "Some of these results are doubtful; see the notes after them.", "structure": {"cell": {"a": 5.142, "c": 14.021}, "sites": [["Mg", "3a", 0, 0, 0], ["W", "3b", 0, 0, 0.5], ["F", "18f", 0.003, 0.3874, 0.2512]], "relaxed_in": "r²SCAN+U (U = 3 eV on W)", "starting_structure": "a calculated one from the Materials Project"}, "values": {"electron_mass_mₑ": 42, "electron_masses_by_direction_mₑ": {"in the ab plane": "over 50", "along c": 20}, "electron_density_of_states_mass_mₑ": 22, "effective_density_of_conduction_states_at_300_K_per_cm3": 2.6e+21, "conduction_bottom_at": "Γ", "distance_to_the_next_conduction_band_of_its_spin_eV": 2.44, "distance_to_the_conduction_bottom_of_the_other_spin_eV": 1.04, "hole_mass_mₑ": 19, "hole_masses_by_direction_mₑ": {"in the ab plane": 24, "along c": 13}, "hole_density_of_states_mass_mₑ": 16, "effective_density_of_valence_states_at_300_K_per_cm3": 1.6e+21, "valence_top_at": "zone-boundary point k = (0, 0, 1.5)", "distance_to_the_next_valence_band_of_its_spin_eV": 0.0, "distance_to_the_valence_top_of_the_other_spin_eV": "over 3"}, "ground_state": {"method": "r²SCAN+U", "program": "dft", "energy_above_hull_meV_per_atom": 0, "magnetic_order": "ferromagnetic", "kind_of_order_is_decided_in_this_method": false}, "notes_on_the_results": {"notes": ["Electrons, whose edge lies at Γ: 99 mₑ in the ab plane and 19.7 along c, with a harmonic mean of 42.3. Their density-of-states mass, that of one band with both spins which would hold as many carriers as all their valleys do, is 22.0 mₑ. At the edge's own wavevector, the next band of its spin lies 2.44 eV higher. Among the states within 0.1 eV of the edge, that vertical distance is no smaller. The other spin's edge lies about 1.04 eV higher.", "Holes, whose edge lies at the zone-boundary point k = (0, 0, 1.5): 24.2 mₑ in the ab plane and 13.3 along c, with a harmonic mean of 19.0. Their density-of-states mass, that of one band with both spins which would hold as many carriers as all their valleys do, is 16.1 mₑ. Two bands of one spin meet at the edge. The other spin's edge lies about 3.78 eV lower.", "HSE06 puts the conduction bottom at zone-boundary point k = (0.5, 0, 0.5), so the electrons' masses may differ from these.", "The remaining notes are on the crystal's structure and ground state.", "The magnetic order is undecided, since the lowest states are too close to rank with confidence."], "on_the_method": {"known_error": "We have no test on magnets or on bands as narrow as its electrons' and holes', whose masses depend strongly on the functional and the U, and whose real carriers often hop as small polarons."}}, "run_times": {"this_property": ["r²SCAN+U single point with band energies, 4 runs (8 atoms, 8×8×8 k-mesh, spin-polarised): from 8 s (bands at 114 k-points) to 10 s (bands at 320 k-points) on 16 vCPUs (AMD EPYC), summing to 37 s.", "BoltzTraP2, band interpolation and Boltzmann transport (8 atoms, 3 bands, 152 irreducible k-points): 4 s on 4 vCPUs (AMD EPYC).", "Together these used 10 vCPU-minutes."]}}